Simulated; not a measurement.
{"formula": "FeSiP3O11", "space_group": "R-3c", "property": "magnetic ordering temperature, exchange couplings and magnons", "method": {"name": "r²SCAN+U (U = 2.5 eV on Fe) fit to collinear orders' energies, with a classical Monte Carlo", "program": "The DFT code and UppASD 6.0.2", "known_error": "On oxides and fluorides with a U it was mostly too low, and came within a quarter of the measured ordering temperature for 7 of 9 in our first test but only 1 of 11 in a second, where it gave 0.1 to 2 times the measured one, and it was far too high for a ferromagnetic iodide."}, "notes": ["The couplings are from the energies of collinear orders, with the relaxed crystal held. 11 runs were made, in cells of up to 128 atoms. The k-meshes have 9 to 16 points.", "The magnons are from linear spin-wave theory without anisotropy.", "The Curie–Weiss temperature is much rougher than an ordering temperature, and can have the wrong sign where couplings compete.", "A coupling's neighbours are the number of such pairs that an atom of its first site has, on average.", "With the same couplings, quantum spins S would have mean-field and Curie–Weiss temperatures (S + 1)/S times as large as these classical ones.", "With a U the couplings and magnons may still be too strong. Classical spins order too low, which can hide that in the temperature.", "The remaining notes are on the crystal's structure and ground state.", "In our tests on oxides, the gap in r²SCAN with a U missed measured ones by 0.5 eV on average, and was about as often too wide as too narrow.", "r²SCAN+U can choose the wrong magnetic order, or give one to a crystal that really has none."], "structure": {"cell": {"a": 8.326, "c": 39.23}, "sites": [["Fe", "12c", 0, 0, 0.158], ["Si", "12c", 0, 0, 0.0402], ["P", "36f", 0.0005, 0.2945, 0.2133], ["O", "6b", 0, 0, 0], ["O", "18e", 0.2101, 0, 0.25], ["O", "36f", 0.0434, 0.2016, 0.5534], ["O", "36f", 0.0771, 0.2199, 0.8719], ["O", "36f", 0.0898, 0.2256, 0.1887]], "relaxed_in": "r²SCAN+U (U = 2.5 eV on Fe)", "starting_structure": "a measured one from the Crystallography Open Database"}, "values": {"neel_temperature_K": 4.3, "mean_field_temperature_K": 6.1, "curie_weiss_temperature_K": -6.4, "model_keeps_the_order": true, "magnon_bandwidth_meV": 0.63, "fastest_magnon_speed_km_per_s": 0.33, "mean_spins_with_what_they_induce_μB": {"Fe": 5.0}, "chief_couplings": [{"pair": "Fe–Fe", "distance_Å": 4.85, "neighbours": 3, "spins": "opposed", "J_meV": -0.36}, {"pair": "Fe–Fe", "distance_Å": 7.22, "neighbours": 1, "spins": "opposed", "J_meV": -0.08}, {"pair": "Fe–Fe", "distance_Å": 7.58, "neighbours": 3, "spins": "opposed", "J_meV": -0.15}, {"pair": "Fe–Fe", "distance_Å": 8.12, "neighbours": 6, "spins": "parallel", "J_meV": 0.0}]}, "ground_state": {"method": "r²SCAN+U", "program": "dft", "energy_above_hull_meV_per_atom": 0, "magnetic_order": "antiferromagnetic"}, "notes_on_the_results": {"notes": ["They are fitted to E = −Σ J e·e over pairs of unit vectors, so a positive J favours parallel spins. There are 5 couplings, out to 8.3 Å, which take in those of longer bonds. Of the couplings, 1 is too small to tell from none, and taken as none. The fit misses the energies by 0.00 meV per spin, where those energies span 1.6 meV per spin.", "All of one atom's couplings add up to: Fe +1.59 meV. In such a sum each counts as positive where it favours this order. In the model, parallel spins lie 1.6 meV per spin above this order, with the structure held.", "In the model this order is stable against every small turn, so no spiral, canting or other order lies lower."]}, "run_times": {"this_property": ["r²SCAN+U single point, 11 runs (spin-polarised): from 11 s (64 atoms, 16 k-points) to 37 s (128 atoms, 9 k-points) on 16 vCPUs (AMD EPYC), summing to 4.8 min.", "UppASD, classical Heisenberg Monte Carlo temperature scan with the model's ground state and spin waves (4 spins and 26 couplings per cell, supercells of some thousands of spins): 21 s on 16 vCPUs (AMD EPYC).", "Together these used 82 vCPU-minutes."]}}